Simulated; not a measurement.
{"formula": "Ba10Y5Cu15O32", "space_group": "P-1", "property": "magnetic ground state among collinear orders", "method": {"name": "r²SCAN+U (U = 3 eV on Cu)", "program": "dft", "known_error": "It can choose the wrong order, or give one to a crystal that really has none, and on three antiferromagnets of divalent Cu in our tests, r²SCAN with a U made the strongest coupling 1.3 to 1.9 times the measured one. Its competing phases and elements may have used any of our builds. Put on one zero, their energies agreed within 0.13 meV per atom in nine of ten, but about one magnetic run in fifty ended in another state."}, "notes": ["The moments are spins alone, and a site's is that within a sphere whose radius is about 0.4 of its atom's shortest bond.", "A label such as Cu2 counts that element's sites, in the structure's order.", "In our tests on ten oxides and oxychlorides of divalent Cu, the gap in r²SCAN with a U missed measured ones by 0.4 eV on average, and was from 1.0 too narrow to 0.4 too wide."], "caution": "Some of these results are doubtful; see the notes after them.", "structure": {"cell": {"a": 5.47, "b": 13.024, "c": 13.902, "alpha": 114.32, "beta": 100.46, "gamma": 90.38}, "sites": [["Ba", "2i", 0.0487, 0.309, 0.1247], ["Ba", "2i", 0.1253, 0.6915, 0.2776], ["Ba", "2i", 0.2564, 0.3075, 0.5265], ["Ba", "2i", 0.3328, 0.6914, 0.68], ["Ba", "2i", 0.4605, 0.3011, 0.9204], ["Y", "1a", 0, 0, 0], ["Y", "2i", 0.2001, 1.0001, 0.3998], ["Y", "2i", 0.4002, 0.9976, 0.7988], ["Cu", "1c", 0, 0.5, 0], ["Cu", "2i", 0.0722, 0.8628, 0.145], ["Cu", "2i", 0.129, 0.1398, 0.2564], ["Cu", "2i", 0.1868, 0.5003, 0.3951], ["Cu", "2i", 0.2735, 0.8608, 0.5446], ["Cu", "2i", 0.3306, 0.1371, 0.6552], ["Cu", "2i", 0.3941, 0.4999, 0.7958], ["Cu", "2i", 0.4754, 0.8625, 0.9454], ["O", "2i", 0.0258, 0.1226, 0.549], ["O", "2i", 0.0301, 0.6528, 0.0611], ["O", "2i", 0.0766, 0.8787, 0.6517], ["O", "2i", 0.1019, 0.5001, 0.7013], ["O", "2i", 0.1249, 0.1199, 0.7476], ["O", "2i", 0.1756, 0.875, 0.8503], ["O", "2i", 0.1977, 0.3481, 0.3483], ["O", "2i", 0.2228, 0.1177, 0.9466], ["O", "2i", 0.2577, 0.6527, 0.4696], ["O", "2i", 0.2766, 0.8798, 0.0516], ["O", "2i", 0.3232, 0.1207, 0.1483], ["O", "2i", 0.3748, 0.8804, 0.2516], ["O", "2i", 0.4048, 0.3475, 0.747], ["O", "2i", 0.4231, 0.1204, 0.3485], ["O", "2i", 0.4662, 0.6523, 0.8691], ["O", "2i", 0.4741, 0.8798, 0.4516]], "relaxed_in": "r²SCAN+U (U = 3 eV on Cu)", "starting_structure": "a calculated one from the Materials Project"}, "values": {"magnetic_order": "antiferromagnetic", "kind_of_order_is_decided_in_this_method": true, "net_moment_μB_per_formula_unit": 0.0, "site_moments_μB": {"Cu2": [0.59, -0.59], "Cu3": [0.59, -0.59], "Cu4": [0.39, -0.39], "Cu5": [0.59, -0.59], "Cu6": [0.59, -0.59], "Cu7": [0.39, -0.39], "Cu8": [0.59, -0.59], "O7": [0.05, -0.05], "O9": [0.05, -0.05], "O13": [0.05, -0.05], "O15": [0.05, -0.05]}, "list_of_orders": [{"order": "the ground state's order (spins opposed in all of the Cu5–Cu6 pairs at 3.25 Å, all of the Cu8–Cu8 pairs at 3.31 Å, all of the Cu4–Cu7 pairs at 3.75 Å, all of the Cu5–Cu6 pairs at 3.83 Å, all of the Cu3–Cu5 pairs at 3.84 Å, all of the Cu4–Cu4 pairs at 3.86 Å and none of the Cu3–Cu4 pairs at 4.22 Å)", "energy_meV_per_magnetic_atom": -18.1}, {"order": "spins opposed in all of the Cu5–Cu6 pairs at 3.25 Å, all of the Cu8–Cu8 pairs at 3.31 Å, all of the Cu4–Cu7 pairs at 3.75 Å, all of the Cu5–Cu6 pairs at 3.83 Å, all of the Cu3–Cu5 pairs at 3.84 Å, all of the Cu4–Cu4 pairs at 3.86 Å and all of the Cu3–Cu4 pairs at 4.22 Å", "energy_meV_per_magnetic_atom": -17.6}, {"order": "spins opposed in all of the Cu5–Cu6 pairs at 3.25 Å, all of the Cu8–Cu8 pairs at 3.31 Å, all of the Cu4–Cu7 pairs at 3.75 Å, all of the Cu5–Cu6 pairs at 3.83 Å, all of the Cu3–Cu5 pairs at 3.84 Å, none of the Cu4–Cu4 pairs at 3.86 Å and none of the Cu3–Cu4 pairs at 4.22 Å", "energy_meV_per_magnetic_atom": -17.6}, {"order": "spins opposed in all of the Cu5–Cu6 pairs at 3.25 Å, none of the Cu8–Cu8 pairs at 3.31 Å, all of the Cu4–Cu7 pairs at 3.75 Å, all of the Cu5–Cu6 pairs at 3.83 Å, all of the Cu3–Cu5 pairs at 3.84 Å, none of the Cu4–Cu4 pairs at 3.86 Å and none of the Cu3–Cu4 pairs at 4.22 Å", "energy_meV_per_magnetic_atom": 0}]}, "ground_state": {"method": "r²SCAN+U", "program": "dft", "energy_above_hull_meV_per_atom": 10}, "notes_on_the_results": {"notes": ["By their coarse meshes of k-points, the list's energies can be several meV off.", "Spins are opposed in all of the Cu8–Cu8 pairs at 3.25 Å and in all of the Cu5–Cu6 pairs at 3.27 Å. The pairs that O bridges at over 140° are Cu–O–Cu at 3.75 to 3.92 Å (166 to 179°), all opposed; and Cu–O–Cu at 4.26 Å (167 to 168°) and 4.29 Å (167 to 168°), all parallel.", "This is the lowest state found from 56 collinear starts. The list's distances and energies, per magnetic atom, are from rougher runs with fewer k-points, on the structure relaxed from parallel spins. With the two compared states relaxed and with the full k-points, this state lies 19.5 meV per magnetic atom below the state that parallel spins led to. Some spins of a parallel start turned over by themselves, so there is no relaxed parallel state to compare with. The list leaves out further states, from −14.5 up. The atoms that count as magnetic here are 93% of the Cu.", "The electrons with a U may settle in several states, and this is the lowest that a search found in this cell."]}}